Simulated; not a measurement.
{"step": "CH2C(CH2)NC(CH3)NCCH2* → CH3C(N)NC(CH2)CH2* + CH2C*", "face": "δ-Ni₂Si(100)", "about": "Part of a network of reactions for the thermal atomic layer deposition of Ni2Si on itself. The slab was cut from the crystal at rev-vdW-DF2's lattice (a = 5.016, b = 3.715, c = 7.040 Å), and is 6.9 Å thick, with its lowest 44% of atoms held and Ni outermost. In rev-vdW-DF2 it had the lowest surface energy, by only 1 to 3%, of 57 endings of 9 low-index faces that aren't polar, each in its smallest cell, at chemical potentials midway between those of the film's equilibria with its two neighbouring solids. In rev-vdW-DF2's tests of this slab with Cl, CO and an adatom, a finer k-mesh than the energies' moved an energy of adsorption by up to 0.007 eV (0.5%), a wider cell (where the site was the same) by 0.009 eV (0.7%), and more held layers by 0.07 eV (5.0%), where the percentages are of those energies' mean size. The film is taken to be this form of the crystal, though it may grow in another, or be amorphous.", "method": "Plane-wave PAW DFT in our DFT code. rev-vdW-DF2 made the structures and vibrations, from starts that learned potentials proposed, and r²SCAN+rVV10, optB88-vdW and RPBE are single points on those structures. optB88-vdW is close kin to rev-vdW-DF2, so their agreement shows little, and RPBE has no dispersion, so it binds large fragments too weakly. A star marks what is adsorbed. Each fragment is alone in its cell on a clean face, where a film that grows is crowded and rough. Energies are electronic, with no zero-point energy unless they say so. The slab is Ni48Si24, with its lowest 32 atoms held, in a cell of 1.05 nm² by 25 Å, with a dipole correction. Its k-mesh is 2×2 shifted for structures and 3×3 for energies, which are extrapolated from a Gaussian smearing of 0.2 eV. Each energy had a search for lower electronic states. rev-vdW-DF2's also tested for a magnet, and the other methods have spin only where it found one. Wavenumbers are with the slab held still, so by the reduced mass the stretch of a bond to one of its atoms is too low, by up to about half where that atom is much the lighter. Reactants and products are each at their lowest found, and apart, from runs that aren't among those timed here. Atoms count as bonded within 1.22 times the sum of their covalent radii plus 0.1 Å, and hollows of different stacking aren't told apart.", "search": "The learned potential PET-MAD began 18 scans and 40 guesses with the bonds half made, and refined the lowest, which it also tried at 24 other places. Another learned potential climbed from 32 copies of the lowest tops. DFT tried 3 of the lowest paths, and a lower one may exist. Moves between sites and conformers are taken to be faster than the step. One calculator jumped between all these structures, which is the likely cause of any warning on its trajectory's energy.", "known_errors": ["Against 15 barriers of small molecules on Ru, Rh, Ir and NiAl, derived from measurements (three are those of functionals that match molecular beams, one of them RPBE), the mean absolute error was 0.41 eV (46% of the mean size) in rev-vdW-DF2, 0.50 (55%) in r²SCAN+rVV10, 0.35 (39%) in optB88-vdW and 0.16 (18%) in RPBE. On average rev-vdW-DF2 put the 7 from the gas 0.56 eV (77%) too low, the 5 splittings on the surface 0.29 eV (31%) too low and the 3 recombinations 0.28 eV (22%) too high. In rev-vdW-DF2, 29 differences between them of over 0.2 eV (0.87 on average) were 58% off, and 86% had the right sign. So rev-vdW-DF2 missed our pass mark (0.2 eV and 25%, with differences under 50% off and 85% right in sign). RPBE met it. Trends between faces are barely tested. No measured case had a halogen, a precursor or a large ligand, or was on Mo or a silicide.", "A random 162 steps were searched again on PET-MAD alone, about three times as hard and from another seed. In rev-vdW-DF2 its top was over 0.1 eV lower (about 14% of a typical barrier) in 24, and that much higher in 11. Only 10 of the lower ones were converged saddles that lead to the products, and those were at most 0.5 eV lower.", "As a test of the program alone, VASP made r²SCAN+rVV10 single points on the same structures for 1099 steps of smaller fragments without spin. Its barriers differed from our DFT code's by a mean 0.004 eV (0.6% of their mean size), and by at most 0.03."], "outcome": "The top is a saddle that was converged on DFT's forces, with a negative curvature along its mode. DFT relaxations from its two sides gave the structures before and after it. Those could stop at 0.05 eV/Å, so either may be a shelf and no true minimum.", "top_above_the_reactants_eV": {"rev-vdW-DF2": 1.37, "r²SCAN+rVV10": 1.36, "optB88-vdW": 1.35, "RPBE": 1.24, "range": "0.13 eV, 10% of their mean size (0.02 eV without RPBE)"}, "reaction_energy_eV": {"rev-vdW-DF2": 0.01, "r²SCAN+rVV10": -0.12, "optB88-vdW": -0.04, "RPBE": -0.23, "range": "0.24 eV, of values near zero (0.13 eV without RPBE)", "signs": "too near zero to tell"}, "rates": {"about": "By transition-state theory, at kT/h over the highest in free energy of the top and the two sides, with no tunnelling, diffusion or count of equivalent paths. Where two fragments meet, a constant is per site, and is to be multiplied by both coverages. The adsorbate's atoms vibrate harmonically on a rigid slab, with imaginary modes and those under 50 cm⁻¹ raised to that, which understates the entropy of what is loosely bound.", "°C": [200, 300, 400], "forward": {"rev-vdW-DF2_zero_point_change_to_the_top_eV": -0.09, "rev-vdW-DF2_prefactor_over_the_top_at_300_°C_per_s": "3.5e+13", "log10_rate_constant_per_s": {"rev-vdW-DF2": [-0.2, 2.3, 4.0], "r²SCAN+rVV10": [0.0, 2.4, 4.1], "optB88-vdW": [0.1, 2.5, 4.2], "RPBE": [1.2, 3.4, 5.0], "range": [1.4, 1.1, 1.0], "range_without_RPBE": [0.3, 0.2, 0.2]}}, "backward": {"rev-vdW-DF2_zero_point_change_to_the_top_eV": -0.05, "rev-vdW-DF2_prefactor_over_the_top_at_300_°C_per_s": "5.1e+12", "log10_rate_constant_per_s": {"rev-vdW-DF2": [-1.3, 1.2, 2.9], "r²SCAN+rVV10": [-2.6, 0.1, 2.0], "optB88-vdW": [-1.6, 1.0, 2.7], "RPBE": [-2.4, 0.2, 2.1], "range": [1.3, 1.1, 0.9], "range_without_RPBE": [1.3, 1.1, 0.9]}}}, "in_rev-vdW-DF2": {"apart": {"CH2C(CH2)NC(CH3)NCCH2*": "C to 1 Ni (×5); N to 1 Si; N to 1 Ni", "CH3C(N)NC(CH2)CH2*": "C to 1 Ni (×2); N to 1 Ni and 1 Si", "CH2C*": "C to 3 Ni and 1 Si; C to 1 Ni"}, "along_the_path": {"before": {"eV_against_the_top_on_the_structures_mesh": -0.82, "parting_C4–N5_Å": 1.45, "bonded": "C to 1 Ni (×3); C to 2 Ni; N to 2 Ni"}, "top": {"eV_against_the_top_on_the_structures_mesh": 0.0, "parting_C4–N5_Å": 2.02, "bonded": "C to 1 Ni (×3); C to 2 Ni and 1 Si; N to 2 Ni and 1 Si"}, "after": {"eV_against_the_top_on_the_structures_mesh": -0.59, "parting_C4–N5_Å": 2.88, "bonded": "C to 1 Ni (×3); C to 2 Ni and 1 Si; N to 2 Ni and 1 Si"}}, "at_the_top": {"bonds_to_the_slab_Å": {"C1–Ni(s)": [2.09], "C4–Ni(s)": [1.89, 1.96], "C4–Si(s)": [2.14], "N5–Ni(s)": [1.97, 2.0], "N5–Si(s)": [2.0], "C13–Ni(s)": [2.0], "C16–Ni(s)": [2.03]}, "own_bonds_Å": {"C1–C4": 1.39, "N5–C6": 1.4, "C6–C7": 1.5, "C6–N11": 1.31, "N11–C12": 1.37, "C12–C13": 1.45, "C12–C16": 1.45}, "bader_charge_e": -1.47, "bader_charges_e": {"C1": -0.1, "C4": -0.49, "N5": -1.18, "C6": 0.95, "C7": 0.03, "N11": -1.13, "C12": 0.42, "C13": -0.14, "C16": -0.16}, "work_function_eV": {"clean": 4.95, "with_it": 4.45}, "d_band_centre_of_the_bonded_atoms_when_clean_eV": -1.45, "largest_move_of_a_slab_atom_Å": 0.41, "wavenumbers_cm-1": "235i 57 97 105 170 174 188 199 242 257 321 348 366 399 434 457 476 501 556 599 603 618 642 731 831 838 858 885 932 935 965 999 1006 1053 1182 1258 1268 1307 1349 1403 1407 1410 1420 1423 1452 2946 2969 2994 3004 3009 3052 3069 3074 3081", "structure_Å": "C1 0.00 0.00 2.01; H2 -0.97 0.07 2.52; H3 0.79 -0.51 2.56; C4 0.37 0.88 1.00; N5 -1.17 2.19 0.85; C6 -1.19 3.04 1.96; C7 0.09 3.33 2.69; H8 0.96 3.30 2.02; H9 0.25 2.58 3.48; H10 0.01 4.32 3.16; N11 -2.30 3.58 2.39; C12 -3.55 3.14 2.06; C13 -3.80 1.72 1.90; H14 -4.86 1.43 1.91; H15 -3.17 1.05 2.49; C16 -4.63 4.10 1.99; H17 -5.59 3.73 2.38; H18 -4.35 5.09 2.36; Ni(s) -0.04 -0.81 0.08; Si(s) -0.52 1.42 -0.87; Ni(s) 1.69 1.04 -0.34; Ni(s) -1.08 3.62 -0.54; Ni(s) -2.93 1.75 0.10; Ni(s) -5.31 4.25 0.08"}}, "run_times": ["a search for a fragment's poses with the learned potential PET-MAD (90 atoms): 910 s on 16 vCPUs (AMD EPYC).", "a search for a step's saddles with the learned potential PET-MAD (90 atoms): 592 s on 16 vCPUs (AMD EPYC).", "rev-vdW-DF2 search for a saddle and its ends in our DFT code, with the learned potential PET-MAD choosing the steps, 2 runs (90 atoms): 349 to 2,002 s each on 16 vCPUs (AMD EPYC, Intel Xeon).", "rev-vdW-DF2 relaxation of a slab in our DFT code (72 atoms): 23 s on 16 vCPUs (AMD EPYC).", "rev-vdW-DF2 single point on a slab in our DFT code, with a search for lower electronic states, 3 runs (72 to 90 atoms): 17 to 258 s each on 16 vCPUs (AMD EPYC).", "r²SCAN+rVV10 single point on a slab in our DFT code, with a search for lower electronic states, 2 runs (72 to 90 atoms): 100 to 391 s each on 16 vCPUs (AMD EPYC, Intel Xeon).", "optB88-vdW single point on a slab in our DFT code, with a search for lower electronic states, 2 runs (72 to 90 atoms): 37 to 131 s each on 16 vCPUs (AMD EPYC, Intel Xeon).", "RPBE single point on a slab in our DFT code, with a search for lower electronic states, 2 runs (72 to 90 atoms): 30 to 37 s each on 16 vCPUs (AMD EPYC).", "searches for saddles and their ends with a learned potential, and not DFT (90 atoms): 26 s on one shared H100.", "rev-vdW-DF2 force constants of an adsorbate by finite differences in our DFT code, 3 runs (90 atoms): 828 to 1,689 s each on 16 vCPUs (Intel Xeon)."]}